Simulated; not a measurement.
{"material": "amorphous Zn₅₇Ga₂₅Sn₁₈ oxide", "family": "amorphous oxide semiconductors", "design": {"base": "Zn", "second": "Ga", "second_percent": 25, "third": "Sn", "third_percent": 18, "fourth": null, "fourth_percent": 0}, "nominal_atomic_percent": {"Ga": 10.85, "O": 56.62, "Sn": 7.81, "Zn": 24.73}, "method": "One cell of this glass, which learned potentials quenched from the melt and DFT then relaxed. One cell's values scatter about the glass's. Springs kept the hot anions from pairing. So fast a quench leaves more disorder than a real glass has, and the composition may really crystallise or unmix. VASP then calculated the cells in r²SCAN+rVV10 at one k-point, without spin. A cell counts as relaxed if no force is over 0.15 eV/Å. A learned potential proposes how the ions follow a strain or a field, and directions in which it slides are pinned. That can leave one cell's modulus a fifth too high. The moduli are Voigt's averages, an upper bound. Neighbours are counted within 1.32 times the cation's usual distance to its three nearest anions, and their means are over the cations. The mean bond length averages each kind of bond's median. The formation energy is from the elements' crystals and molecules, whose runs had their own cutoff and k-meshes, with no correction. The electrons' responses are plain r²SCAN's. The spectrum is of independent electrons on a finer mesh, with the empty bands raised by HSE06's shift. Tauc's line is fitted where α is 30,000 to 200,000 per cm, and no gap is given where it ends well below the cells' lowest transitions. The index is at 633 nm, from ε∞ in a finite field, with that spectrum's dispersion.", "check_against_measurements": {"summary": "Against measurements on dense films and bulk glasses of oxides and oxynitrides, this method's mean error, and its root-mean-square error in a change, were: density 1% low and 5% (45 cases); Young's modulus 18% low and 21% (29 cases); index 1% high and 3% (34 cases); dielectric constant κ 3% low and 37% (76 cases); Tauc gap 13% low and 23% (31 cases, and 1 with no value). Over amorphous materials of all sorts, they were 1% high and 2% for 50 bond lengths, and 1% high and 13% for 53 coordination numbers. No formation energy or thermal conductivity was compared.", "properties": {"density": {"bar": "met", "least_change_taken_as_resolved": "12%"}, "Young's modulus": {"bar": "missed, with an error in a change of 21% (23% among films), against a bar of 11% and 64% for predicting no change", "least_change_taken_as_resolved": "26%"}, "refractive index": {"bar": "missed, with an error in a change of 4.1% among films, against a bar of 3.5% and 19% for predicting no change", "least_change_taken_as_resolved": "7%"}, "dielectric constant κ": {"bar": "missed, with an error in a change of 37% (45% among films), against a bar of 15% and 90% for predicting no change", "least_change_taken_as_resolved": "57%"}, "mean bond length": {"bar": "missed, with an error in a change of 2.7% among films, against a bar of 2% and 22% for predicting no change", "least_change_taken_as_resolved": "4%"}, "mean coordination number": {"bar": "missed, with an error in a change of 13% (15% among films), against a bar of 10% and 69% for predicting no change", "least_change_taken_as_resolved": "17%"}}}, "atoms_in_the_cell": {"Ga": 10, "O": 55, "Sn": 8, "Zn": 24}, "density_g_per_cm3": 5.392, "youngs_modulus_gpa": 83.072, "mean_coordination": 4.571, "mean_bond_length_angstrom": 1.984, "formation_energy_ev_per_atom": -1.679, "bulk_modulus_gpa": 74.57, "shear_modulus_gpa": 31.602, "failures": [], "structure_from_the_learned_potential": {"cubic_cell_side_angstrom": 10.846, "positions_angstrom": {"Ga": [[10.021, 5.33, 4.736], [4.367, 2.48, 2.674], [2.186, 10.52, 9.204], [9.054, 3.143, 0.398], [0.709, 4.877, 10.31], [5.641, 10.669, 1.415], [7.81, 10.566, 3.734], [2.952, 2.337, 0.245], [6.258, 6.528, 8.639], [1.979, 0.387, 6.61]], "O": [[6.47, 8.796, 1.346], [1.062, 1.515, 5.536], [1.124, 7.034, 5.3], [7.577, 8.87, 4.369], [9.816, 1.501, 10.496], [8.996, 10.277, 2.29], [8.749, 0.265, 7.689], [6.01, 0.138, 3.27], [3.811, 9.556, 9.141], [10.339, 7.924, 7.816], [1.183, 9.987, 7.712], [3.433, 6.658, 0.141], [4.991, 5.27, 8.297], [10.157, 2.85, 7.627], [9.386, 9.593, 9.935], [1.571, 3.303, 10.076], [6.052, 10.083, 6.025], [10.059, 2.658, 2.022], [0.926, 6.407, 9.365], [9.051, 7.391, 0.586], [0.773, 5.258, 1.286], [8.405, 4.275, 4.46], [3.845, 0.289, 6.607], [8.527, 1.151, 4.615], [2.028, 1.459, 8.262], [7.743, 6.677, 5.693], [2.856, 7.241, 7.546], [6.129, 0.793, 8.746], [9.83, 4.364, 10.002], [3.162, 6.265, 3.366], [10.221, 5.431, 6.594], [2.298, 0.632, 10.804], [4.065, 9.584, 1.431], [6.619, 6.272, 2.724], [4.159, 3.229, 9.925], [9.844, 6.608, 3.475], [1.679, 8.232, 2.377], [4.516, 8.496, 4.553], [7.168, 0.232, 0.351], [2.406, 9.955, 4.734], [5.977, 6.532, 10.466], [5.446, 3.781, 3.276], [0.992, 0.252, 2.266], [3.619, 1.321, 3.868], [0.252, 3.857, 4.325], [7.425, 3.306, 6.926], [4.835, 1.586, 1.065], [2.121, 4.538, 7.089], [7.959, 5.858, 8.443], [2.742, 3.121, 1.908], [1.471, 9.009, 10.358], [7.623, 2.942, 9.92], [6.045, 8.144, 7.712], [5.291, 5.982, 5.54], [8.349, 4.606, 1.365]], "Sn": [[5.206, 10.189, 7.873], [2.474, 7.973, 4.247], [8.619, 3.944, 8.392], [6.189, 7.992, 5.633], [2.107, 9.839, 1.252], [1.013, 6.537, 7.231], [8.254, 9.324, 0.682], [4.501, 10.578, 4.706]], "Zn": [[8.134, 0.672, 9.461], [2.804, 7.716, 9.417], [4.424, 5.16, 10.168], [10.196, 0.766, 1.439], [10.502, 7.957, 9.907], [5.818, 2.125, 10.113], [8.294, 1.598, 6.47], [2.263, 6.453, 1.681], [2.818, 3.277, 8.403], [1.669, 0.844, 3.89], [10.084, 9.862, 7.847], [0.711, 3.315, 6.239], [8.918, 6.942, 7.125], [0.964, 3.622, 2.502], [7.372, 6.242, 0.84], [0.257, 2.005, 9.121], [3.835, 5.682, 6.822], [4.901, 7.856, 0.765], [9.873, 5.989, 1.693], [9.427, 2.651, 3.887], [7.237, 4.325, 2.905], [6.951, 4.8, 5.8], [4.924, 5.679, 3.584], [8.07, 7.22, 3.607]]}}, "structure_relaxed_by_dft": {"cubic_cell_side_angstrom": 10.805, "positions_angstrom": {"Ga": [[10.058, 5.379, 4.737], [4.361, 2.461, 2.709], [2.195, 10.459, 9.185], [9.034, 3.147, 0.358], [0.748, 4.848, 10.279], [5.638, 10.639, 1.416], [7.793, 10.55, 3.731], [2.971, 2.321, 0.266], [6.175, 6.485, 8.582], [1.96, 0.332, 6.579]], "O": [[6.462, 8.792, 1.275], [1.01, 1.48, 5.542], [0.997, 6.906, 5.274], [7.494, 8.832, 4.282], [9.8, 1.499, 10.434], [9.004, 10.229, 2.305], [8.616, 0.165, 7.625], [5.981, 0.172, 3.274], [3.816, 9.48, 9.097], [10.298, 7.866, 7.811], [1.161, 9.915, 7.715], [3.4, 6.637, 0.164], [4.865, 5.259, 8.264], [10.076, 2.745, 7.565], [9.396, 9.588, 9.896], [1.593, 3.266, 10.039], [6.039, 10.045, 5.978], [10.031, 2.686, 2.0], [0.997, 6.382, 9.338], [9.043, 7.383, 0.557], [0.773, 5.237, 1.29], [8.412, 4.311, 4.414], [3.835, 0.267, 6.583], [8.535, 1.168, 4.597], [2.053, 1.436, 8.224], [7.725, 6.672, 5.644], [2.809, 7.249, 7.421], [6.085, 0.769, 8.766], [9.827, 4.366, 9.908], [3.09, 6.2, 3.423], [10.127, 5.349, 6.643], [2.343, 0.61, 10.781], [4.057, 9.537, 1.496], [6.557, 6.271, 2.668], [4.177, 3.217, 9.9], [9.82, 6.623, 3.436], [1.654, 8.21, 2.415], [4.445, 8.455, 4.546], [7.199, 0.31, 0.401], [2.314, 9.89, 4.78], [5.922, 6.511, 10.416], [5.456, 3.753, 3.325], [0.992, 0.279, 2.242], [3.56, 1.284, 3.861], [0.291, 3.87, 4.322], [7.397, 3.301, 6.868], [4.823, 1.586, 1.079], [2.094, 4.507, 7.072], [7.887, 5.846, 8.406], [2.763, 3.145, 1.921], [1.471, 8.96, 10.346], [7.617, 2.944, 9.836], [6.008, 8.111, 7.665], [5.279, 5.963, 5.502], [8.31, 4.613, 1.313]], "Sn": [[5.209, 10.143, 7.83], [2.391, 7.91, 4.294], [8.613, 3.965, 8.298], [6.157, 7.961, 5.583], [2.107, 9.796, 1.271], [0.976, 6.468, 7.234], [8.264, 9.328, 0.678], [4.466, 10.52, 4.684]], "Zn": [[8.106, 0.705, 9.406], [2.809, 7.664, 9.343], [4.384, 5.136, 10.164], [10.151, 0.791, 1.432], [10.487, 7.915, 9.887], [5.834, 2.129, 10.116], [8.361, 1.607, 6.463], [2.241, 6.444, 1.704], [2.865, 3.249, 8.366], [1.587, 0.826, 3.894], [10.038, 9.831, 7.869], [0.706, 3.279, 6.218], [8.849, 6.951, 7.108], [0.996, 3.624, 2.514], [7.354, 6.25, 0.783], [0.294, 1.981, 9.07], [3.791, 5.664, 6.732], [4.876, 7.829, 0.777], [9.835, 5.96, 1.676], [9.406, 2.684, 3.869], [7.221, 4.34, 2.872], [6.933, 4.776, 5.725], [4.88, 5.655, 3.548], [8.039, 7.189, 3.554]]}}, "run_times": ["melt and quench on the learned potential PET-MAD-S 1.6 (with VASP's single points, to correct its pressure), 6 runs (97 to 101 atoms): 2,107 to 4,587 s each on 16 vCPUs (AMD EPYC, Intel Xeon).", "r²SCAN+rVV10 relaxation in VASP, 6 runs (97 to 101 atoms): 821 to 2,189 s each on 16 vCPUs (AMD EPYC, Intel Xeon).", "r²SCAN response to a field in VASP, 4 runs (97 to 101 atoms): 1,418 to 4,065 s each on 16 vCPUs (AMD EPYC, Intel Xeon).", "r²SCAN+rVV10 force constants in VASP, 4 runs (97 to 101 atoms): 1,163 to 2,156 s each on 16 vCPUs (AMD EPYC, Intel Xeon).", "r²SCAN+rVV10 elastic constants in VASP, 6 runs (97 to 101 atoms): 2,314 to 3,989 s each on 16 vCPUs (AMD EPYC).", "HSE06 levels in VASP, 4 runs (97 to 101 atoms): 190 to 568 s each on 16 vCPUs (AMD EPYC, Intel Xeon).", "r²SCAN optical spectrum in VASP, 4 runs (97 to 101 atoms): 1,527 to 2,797 s each on 16 vCPUs (AMD EPYC)."]}